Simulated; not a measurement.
{"formula": "Ho5Mg24", "space_group": "I-43m", "property": "optical response and colour of a metal", "method": {"name": "r²SCAN", "program": "our DFT code", "known_error": "In our tests on 21 metals, its reflectance near 633 nm missed the measured one by 4 percentage points in the median, but by 19 to 28 in copper, TiN and AuAl₂, and in an earlier test by 38 in VN."}, "notes": ["The spectrum is that of independent particles, without local fields or spin–orbit coupling. The free electrons' damping isn't calculated, but taken as 0.1 eV. The transitions between bands are smeared by 0.1 eV, and their lifetimes, which would smooth peaks and dips, are left out.", "A reflectance is a flat surface's at normal incidence, and the colour is that of its mirror reflection in daylight. They and ε are means over polarisations. The film is free-standing and has that mean ε, and the sunlight is AM1.5G. The sphere is far smaller than the wavelength, and a value for a range is a mean over photon energy. The dip is the lowest clear local minimum from 390 to 750 nm, and its place is only rough.", "The 4f electrons of Ho are held in the core, so every transition from or to them is missing.", "The lowest plasmon is taken as the first energy at which ε₁ rises through zero with an ε₂ under 2, or under 5 if that zero is sharp. The strongest peak of energy loss can lie far higher. Over 8 eV ε₁ often grazes zero, so the plasmon can be many eV wide, and another zero could have counted. Its energy hasn't been tested against measurement.", "The remaining notes are on the crystal's structure and ground state.", "Ho is calculated as trivalent, with its 4f electrons held in the core, so their moment and levels are left out. Its PAW file is pslibrary's, regenerated with an added f projector that was set by agreement with VASP."], "structure": {"cell": {"a": 11.207}, "sites": [["Ho", "2a", 0, 0, 0], ["Ho", "8c", 0.1867, 0.1867, 0.1867], ["Mg", "24g", 0.0901, 0.0901, 0.7188], ["Mg", "24g", 0.1436, 0.1436, 0.4674]], "relaxed_in": "r²SCAN", "starting_structure": "a calculated one from the Materials Project"}, "values": {"unscreened_plasma_energy_of_free_electrons_eV": 2.78, "lowest_plasmon_eV": 11.31, "interband_onset_eV": null, "reflectance_percent": {"450 nm": 70, "550 nm": 70, "633 nm": 75, "650 nm": 75}, "permittivity_at_633_nm": {"ε1": -18, "ε2": 17}, "dip_in_reflectance": {"wavelength_nm": 510, "reflectance_percent": 67}, "interband_ε2": {"0.5 eV": 133, "0.75 eV": 81, "1 eV": 42, "1.25 eV": 34, "1.5 eV": 28, "2 eV": 16, "3 eV": 8.2, "5 eV": 2.7}, "plasmonic_quality_−ε1/ε2_at_633_nm": 1.1, "colour_CIELAB": {"L*": 87, "a*": 4, "b*": 1, "C*": 4}, "sunlight_absorbed_by_an_opaque_piece_percent": 26, "daylight_through_a_10_nm_film_percent": 26, "absorption_of_a_small_sphere_in_water_um2_per_um3": {"400 to 700 nm": 14, "700 to 1350 nm": 3.5}, "mean_interband_ε2_from_800_to_2500_nm": 57}, "ground_state": {"method": "r²SCAN", "program": "our DFT code", "energy_above_hull_meV_per_atom": 4, "magnetic_order_without_4f_moments": "none"}, "notes_on_the_results": {"notes": ["With the transitions between bands, the lowest plasmon lies at 11.31 eV, where the mean ε₁ rises through zero and ε₂, with the free electrons' part, is 0.14.", "The mean ε₂ of the transitions between bands is already over 1 at 0.3 eV, the lowest energy that is looked at, so no onset is given. A clear window, in which it stays under 1 just above the plasmon, is looked for only where the plasmon lies under 5 eV.", "The absorption of a small sphere of it in water has no strong, clear peak between 0.5 and 5 eV, but rises to 198 μm² per μm³ by 5 eV. The sphere's plasmon needs ε₁ near −3.5 and a small ε₂."]}, "run_times": {"this_property": ["Our DFT code, r²SCAN single point with independent-particle optics (29 atoms, 5×5×5 k-mesh, 371 bands, k·p interpolation between the k-points): 2.0 min on 16 vCPUs (Intel Xeon)."]}}